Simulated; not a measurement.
{"formula": "Sr2MgAsP", "space_group": "Cmc2_1", "property": "relaxed structure and formation energy", "method": {"name": "r²SCAN+rVV10", "program": "dft"}, "notes": ["A learned potential took the relaxation's first steps, and DFT finished it. No distortion of lower symmetry was looked for, except any that an order of spins or orbitals brings, so the crystal may be unstable against one.", "The hull is built from a list of measured and predicted phases of these elements, in the same method. Most of those were relaxed by a learned potential and then loosely by DFT, which in a few left the potential's cell as it was.", "A label such as Sr1 counts that element's sites, in the structure's order.", "The gap in r²SCAN+rVV10 is typically 20 to 30% too narrow, by our tests."], "structure": {"cell": {"a": 4.393, "b": 16.677, "c": 7.501}, "sites": [["Sr", "4a", 0, 0.0354, 0], ["Sr", "4a", 0, 0.2008, 0.3241], ["Mg", "4a", 0, 0.4062, 0.1461], ["As", "4a", 0, 0.1717, 0.7322], ["P", "4a", 0, 0.4426, 0.7973]], "relaxed_in": "r²SCAN+rVV10", "before_relaxation": {"source": "a calculated one from the Open Quantum Materials Database", "space_group": "Cmc2_1", "cell": {"a": 4.402, "b": 16.779, "c": 7.591}, "sites": [["Sr", "4a", 0, 0.0361, 0], ["Sr", "4a", 0, 0.2008, 0.3301], ["Mg", "4a", 0, 0.4071, 0.1464], ["As", "4a", 0, 0.1716, 0.7336], ["P", "4a", 0, 0.4426, 0.7988]]}}, "values": {"formation_energy_eV_per_atom": -1.253, "energy_above_hull_meV_per_atom": 10, "cohesive_energy_eV_per_atom": 3.72, "band_gap_eV": 1.64, "gap_is_direct": false, "least_direct_gap_eV": 1.91, "density_g_per_cm3": 3.69, "volume_Å3_per_atom": 27.48, "magnetic_order": "none", "dimensions_of_bonding": 3, "is_polar": true, "nearest_neighbours_Å": {"Mg–As": 2.63, "Mg–P": 2.69, "Sr–As": 3.03}, "neighbours": {"Sr1": "1 As at 3.03 Å and 4 P (2 at 3.09 and 2 at 3.15 Å) [SrAsP₄ square pyramid; 1 more As at 3.87 Å]", "Sr2": "3 As (1 at 3.10 and 2 at 3.13 Å) and 2 P at 3.25 Å [SrAs₃P₂ square pyramid]", "Mg": "2 As at 2.63 Å and 2 P at 2.69 and 2.77 Å [MgAs₂P₂ tetrahedron, angles 101 to 113°]", "As": "2 Mg at 2.63 Å (113° apart) and 4 Sr (1 at 3.03, 1 at 3.10 and 2 at 3.13 Å)", "P": "2 Mg at 2.69 and 2.77 Å (127° apart) and 6 Sr (2 at 3.09, 2 at 3.15 and 2 at 3.25 Å)"}, "shortest_distances_of_other_pairs_Å": {"Sr–Mg": 3.27, "Sr–Sr": 3.68}, "lowest_mixture_of_other_formulas": [{"formula": "Sr2MgAs2", "space_group": "Cmc2_1", "share_of_atoms": 0.5, "formation_energy_eV_per_atom": -1.281, "structure_is_from": "OQMD"}, {"formula": "Sr2MgP2", "space_group": "Cmc2_1", "share_of_atoms": 0.5, "formation_energy_eV_per_atom": -1.24, "structure_is_from": "OQMD"}], "energy_above_that_mixture_meV_per_atom": 7}, "notes_on_the_results": {"notes": ["Through its 1 As and 4 P, Sr1 shares edges with 6 Sr and 4 Mg, and corners with 11 Sr (Sr–As/P–Sr 111 to 145°) and 2 Mg. Through its 3 As and 2 P, Sr2 shares edges with 4 Sr and 3 Mg, and corners with 11 Sr (Sr–As/P–Sr 96 to 145°) and 4 Mg. Through its 2 As and 2 P, Mg shares edges with 7 Sr, and corners with 6 Sr and 4 Mg (Mg–As/P–Mg 113 to 127°).", "The formation energy is relative to fcc Sr (ferromagnetic in r²SCAN+rVV10, unlike the real metal; the moments lower that metal by about 8 meV per Sr atom), hcp Mg, grey As and black P (measured enthalpies usually start from red P or else from white P, which lies higher).", "The crystal lies 10 meV per atom above another structure of this formula, one from OQMD in space group Cmc2_1 too but with its atoms arranged differently. That structure has a formation energy of −1.264 eV per atom and 27.6 Å³ per atom, and is listed with 10 atoms in its primitive cell. On its own mesh of k-points, that structure's gap is 1.5 eV in r²SCAN+rVV10.", "No moments survive from a start with parallel spins.", "The band gap is indirect, from Γ to the zone-boundary point k = (0, 1, 0). The least direct gap lies at a point near k = (0.01, 0.69, 0.01). Here k is in the reciprocal axes of the conventional cell."], "on_the_method": {"known_error": "On compounds with a large volume per atom in our tests, it missed measured formation enthalpies by 0.06 eV per atom and volumes by 1.7% on average. Its competing phases and elements may have used any of our builds. Put on one zero, their energies agreed within 0.13 meV per atom in nine of ten, but about one magnetic run in fifty ended in another state."}}, "run_times": {"relaxation_and_ground_state": ["The learned potential PET-MAD, first guess at the structure, which DFT may not use (10 atoms): 18 s on 4 vCPUs (AMD EPYC).", "r²SCAN+rVV10 single point, 2 runs (10 atoms): 17 s (45 k-points, spin-polarised) and 23 s (160 k-points) on 4 vCPUs (AMD EPYC).", "r²SCAN+rVV10 relaxation (10 atoms, 45 k-points, 5 steps): 19 s on 4 vCPUs (AMD EPYC).", "r²SCAN+rVV10 single point with band energies (10 atoms, 40 k-points, bands at 66 k-points): 12 s on 16 vCPUs (AMD EPYC).", "r²SCAN+rVV10 single point with band energies, 4 runs (10 atoms, 40 k-points): from 10 s (bands at 4 k-points) to 17 s (bands at 15 k-points) on 4 vCPUs (AMD EPYC), summing to 52 s.", "Together these used 12 vCPU-minutes."]}}